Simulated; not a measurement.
{"formula": "TaNb3Ru4", "space_group": "P4/mmm", "property": "surface energy and work function", "of": {"face": "(0 0 1)", "terminations": ["Ru, with Nb at 1.58 Å beneath it as cut", "Nb, with Ru at 1.84 Å and Ta at 3.41 Å beneath it as cut"]}, "method": {"name": "r²SCAN on a slab", "program": "dft", "known_error": "In our r²SCAN tests, work functions were 0.2 eV too low on average and up to 0.7 (37 faces of 16 crystals), and five elements' mean surface energies within 21% of measurement; compounds' are untested."}, "notes": ["The surface stress is rough: in our test on one face of a metal, it went from 0.8 to 1.9 N/m with the mesh and the thickness.", "The cut breaks 43.1 Nb–Ru (2.83 Å) and 10.8 Nb–Nb (3.41 Å) bonds per nm², for the two new faces together.", "The slab's two sides differ, so its energy and stress are their means, and any pair of numbers is in the order of the terminations.", "The slab is bare and stoichiometric. A learned potential (PET-OMat) chose its cut and starting positions, from which r²SCAN relaxed it, with its middle held. A reconstruction may have been missed, and no other thickness was tried.", "The values leave out spin–orbit coupling."], "structure": {"cell": {"a": 3.047, "c": 13.658}, "sites": [["Ta", "1a", 0, 0, 0], ["Nb", "1b", 0, 0, 0.5], ["Nb", "2g", 0, 0, 0.25], ["Ru", "2h", 0.5, 0.5, 0.1151], ["Ru", "2h", 0.5, 0.5, 0.3842]], "relaxed_in": "r²SCAN", "starting_structure": "a calculated one from the Alexandria database", "slab": {"atoms": 8, "thickness_A": 13.7, "surface_cell": {"a": 3.05, "b": 3.05, "gamma": 90.0}}}, "values": {"mean_surface_energy_J_per_m2": 2.78, "work_function_eV": [4.2, 4.64], "mean_tensile_surface_stress_averaged_over_directions_N_per_m": 1.6, "outer_atoms_move_out_from_slab_middle_A": [{"Ru": -0.15}, {"Nb": -0.07}]}, "ground_state": {"method": "r²SCAN", "program": "dft", "energy_above_hull_meV_per_atom": 61, "magnetic_order": "none"}, "notes_on_the_results": {"notes": ["Another cut of this face gives 2.61 J/m², as the mean of its two sides.", "Another cut of this face gives 2.63 J/m²."]}, "run_times": {"this_property": ["The learned potential PET-OMat, first guess at the structure, which DFT may not use (8 atoms): 12 s on 4 vCPUs (AMD EPYC).", "The learned potential PET-OMat, screening and relaxations of candidate slabs, 3 runs (at most 112 atoms): from 30 s (1 face) to 3.4 min (15 faces) on 16 vCPUs, summing to 4.6 min.", "r²SCAN relaxation in a fixed cell, 5 runs (cell with vacuum): from 37 s (16 atoms, 81 k-points, 6 steps) to 5.2 min (40 atoms, 24 k-points, 7 steps) on 16 vCPUs (AMD EPYC), summing to 14 min.", "r²SCAN relaxation in a fixed cell (8 atoms, 144 k-points, cell with vacuum, 5 steps): 65 s on 4 vCPUs (AMD EPYC).", "r²SCAN single point, 5 runs: from 10 s (16 atoms, 845 k-points) to 90 s (32 atoms, 72 k-points, cell with vacuum) on 16 vCPUs, summing to 5.5 min.", "r²SCAN single point, 5 runs: from 21 s (8 atoms, 1,620 k-points) to 48 s (16 atoms, 169 k-points, cell with vacuum) on 4 vCPUs (AMD EPYC), summing to 2.8 min.", "Together these used 6.8 vCPU-hours.", "These runs were for 6 cuts of its faces together."]}}